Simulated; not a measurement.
{"formula": "La8Co3Ir", "space_group": "Cm", "property": "electric field gradients and quadrupole couplings", "method": {"name": "r²SCAN", "program": "dft", "known_error": "These runs use's own PAW data, which differ from the ground state's."}, "notes": ["The gradients are for atoms at rest. Vzz is the tensor's principal value of largest size. A coupling is the size of eQVzz/h, for the isotope's tabulated quadrupole moment Q (Stone, IAEA, INDC(NDS)-0833, 2021). A site's number counts its element's sites in the structure's order.", "Spin–orbit coupling is left out, which can move the gradients at and beside Ir. In our tests it moved some heavy elements' by next to nothing, and Bi's in Bi₂Se₃ by over half.", "The remaining notes are on the crystal's structure and ground state.", "r²SCAN puts the magnetic metals Cr, Fe and Co too low in energy beside many of their compounds, so one that has been made can seem unstable, most of all where that element is among its competing phases."], "caution": "Some of these results are doubtful; see the notes after them.", "values": {"sites": {"La1": {"Vzz_1e21_V_per_m2": 17.0, "asymmetry": 0.02, "isotope": "139La", "quadrupole_coupling_size_MHz": 84.5, "highest_NQR_line_MHz": 18.1}, "La2": {"Vzz_1e21_V_per_m2": 10.9, "asymmetry": 0.32, "isotope": "139La", "quadrupole_coupling_size_MHz": 54.3, "highest_NQR_line_MHz": 11.5}, "La3": {"Vzz_1e21_V_per_m2": 10.6, "asymmetry": 0.77, "isotope": "139La", "quadrupole_coupling_size_MHz": 52.6, "highest_NQR_line_MHz": 10.6}, "La4": {"Vzz_1e21_V_per_m2": 11.1, "asymmetry": 0.01, "isotope": "139La", "quadrupole_coupling_size_MHz": 55.4, "highest_NQR_line_MHz": 11.9}, "La5": {"Vzz_1e21_V_per_m2": -5.09, "asymmetry": 0.34, "isotope": "139La", "quadrupole_coupling_size_MHz": 25.3, "highest_NQR_line_MHz": 5.37}, "La6": {"Vzz_1e21_V_per_m2": -3.19, "asymmetry": 0.35, "isotope": "139La", "quadrupole_coupling_size_MHz": 15.9, "highest_NQR_line_MHz": 3.36}, "La7": {"Vzz_1e21_V_per_m2": 4.2, "asymmetry": 0.6, "isotope": "139La", "quadrupole_coupling_size_MHz": 20.9, "highest_NQR_line_MHz": 4.31}, "La8": {"Vzz_1e21_V_per_m2": 3.37, "asymmetry": 0.03, "isotope": "139La", "quadrupole_coupling_size_MHz": 16.8, "highest_NQR_line_MHz": 3.59}, "Co1": {"Vzz_1e21_V_per_m2": -4.06, "asymmetry": 0.98, "isotope": "59Co", "quadrupole_coupling_size_MHz": 41.2, "highest_NQR_line_MHz": 7.91}, "Co2": {"Vzz_1e21_V_per_m2": 2.35, "asymmetry": 0.24, "isotope": "59Co", "quadrupole_coupling_size_MHz": 23.8, "highest_NQR_line_MHz": 5.07}, "Co3": {"Vzz_1e21_V_per_m2": 3.25, "asymmetry": 0.41, "isotope": "59Co", "quadrupole_coupling_size_MHz": 33.0, "highest_NQR_line_MHz": 6.95}, "Ir": {"Vzz_1e21_V_per_m2": 9.21, "asymmetry": 0.18, "Vzz_axis": "along b (towards a neighbouring La)", "isotope": "191Ir", "quadrupole_coupling_size_MHz": 182, "highest_NQR_line_MHz": 91.4}}}, "structure": {"cell": {"a": 16.863, "b": 5.615, "c": 8.975, "beta": 108.25}, "sites": [["La", "2a", 0, 0, 0], ["La", "2a", 0.1005, 0, 0.6708], ["La", "2a", 0.2051, 0, 0.3636], ["La", "2a", 0.306, 0, 0.0082], ["La", "2a", 0.4304, 0, 0.6865], ["La", "2a", 0.5381, 0, 0.318], ["La", "2a", 0.7766, 0, 0.7061], ["La", "2a", 0.8853, 0, 0.3492], ["Co", "2a", 0.056, 0, 0.3196], ["Co", "2a", 0.2605, 0, 0.7195], ["Co", "2a", 0.952, 0, 0.7209], ["Ir", "2a", 0.3676, 0, 0.3311]], "relaxed_in": "r²SCAN", "starting_structure": "a calculated one from the Alexandria database"}, "ground_state": {"method": "r²SCAN", "program": "dft", "energy_above_hull_meV_per_atom": 146, "magnetic_order": "none"}, "notes_on_the_results": {"notes": ["By Löwdin's projections in the DFT code, Ir's d orbitals hold 8.08 electrons, and dxy + dx²−y² − (dxz + dyz)/2 − dz² is −0.02, with z along the axis of Vzz. These counts move charge from anions to cations, so they compare only between sites with like neighbours, and to about 0.03 electron. A positive imbalance makes Vzz more positive, but uneven p orbitals, which aren't counted, often outweigh it.", "The gradient at Ir is less sure than the known error says.", "At La1, La2, La3, La4, La5, La6, La7, La8, Co1, Co2 and Co3, a coarser mesh of k-points may change the gradient by up to a quarter, or by 0.04 × 10²¹ V/m² where it is small.", "Where the asymmetry is near 1, Vzz's sign and axis say little."]}, "run_times": {"this_property": ["r²SCAN single point with electric field gradients (12 atoms, 525 k-points): 2.3 min on 16 vCPUs (Intel Xeon).", "r²SCAN single point with electric field gradients on a coarser k-mesh as a check (12 atoms, 225 k-points): 3.0 min on 4 vCPUs (Intel Xeon).", "r²SCAN single point (12 atoms, 225 k-points): 1.9 min on 16 vCPUs (Intel Xeon).", "Together these used 79 vCPU-minutes."]}}